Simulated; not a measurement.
{"formula": "W4FeIr5", "space_group": "P4/mmm", "property": "relaxed structure and formation energy", "method": {"name": "r²SCAN", "program": "dft", "known_error": "On magnetic metals in our tests, it missed measured formation enthalpies by 0.08 eV per atom and volumes by 2% on average. Its competing phases and elements may have used any of our builds. Put on one zero, their energies agreed within 0.13 meV per atom in nine of ten, but about one magnetic run in fifty ended in another state."}, "notes": ["A learned potential took the relaxation's first steps, and DFT finished it. No distortion of lower symmetry was looked for, except any that an order of spins or orbitals brings, so the crystal may be unstable against one.", "The values with spin–orbit coupling rest on a further run, with no atom moved and the spins started along c. All the others leave it out.", "The hull is built from a list of measured and predicted phases of these elements, in the same method. Most of those were relaxed by a learned potential and then loosely by DFT, which in a few left the potential's cell as it was.", "In our tests the cohesive energies of 22 transition metals missed by 0.4 eV per atom on average, and a compound carries its elements' errors in proportion.", "The states at the Fermi level are averaged over about 0.1 eV.", "A label such as W1 counts that element's sites, in the structure's order.", "The formation energy is relative to bcc W, ferromagnetic bcc Fe and fcc Ir.", "Our list of phases has no other structure of this formula, so none was compared.", "r²SCAN puts the magnetic metals Cr, Fe and Co too low in energy beside many of their compounds, so one that has been made can seem unstable, most of all where that element is among its competing phases. In our tests, the formation energies of CoSb, Co₂P, Zr₂Co, HfCo₂, FeGe, FeSi and Cr₃Si lay about 0.1 to 0.2 eV per atom above measured ones, but those of Pt's alloys with Cr or Fe (CrPt₃, FePt, FePt₃ and Fe₃Pt) lay about as far below.", "r²SCAN can give a metal moments that are too large, or that the real one lacks, and can choose the wrong order."], "values": {"formation_energy_eV_per_atom": -0.264, "energy_above_hull_meV_per_atom": 31, "cohesive_energy_eV_per_atom": 7.48, "band_gap_eV": 0.0, "states_at_fermi_level_per_eV_per_atom": 0.44, "unenhanced_sommerfeld_coefficient_mJ_per_K2_per_mol_of_atoms": 1.03, "density_g_per_cm3": 19.96, "volume_Å3_per_atom": 14.57, "magnetic_order": "antiferromagnetic", "kind_of_order_is_decided_in_this_method": true, "net_moment_μB_per_formula_unit": 0.0, "formation_energy_with_spin_orbit_eV_per_atom": -0.256, "band_gap_with_spin_orbit_eV": 0.0, "states_at_fermi_level_with_spin_orbit_per_eV_per_atom": 0.45, "dimensions_of_bonding": 3, "is_polar": false, "nearest_neighbours_Å": {"Fe–Ir": 2.63, "W–Ir": 2.73}, "neighbours": {"W1": "8 Ir (4 at 2.73 and 4 at 2.76 Å) and 4 W at 2.77 Å [cuboctahedron]", "W2": "8 Ir at 2.76 Å and 4 W at 2.77 Å [cuboctahedron]", "Fe": "8 Ir at 2.63 Å and 4 Fe at 2.77 Å [cuboctahedron]", "Ir1": "8 W at 2.76 Å and 4 Ir at 2.77 Å [cuboctahedron]", "Ir2": "4 Fe at 2.63 Å, 4 W at 2.73 Å and 4 Ir at 2.77 Å [cuboctahedron]", "Ir3": "8 W at 2.76 Å and 4 Ir at 2.77 Å [cuboctahedron]"}, "shortest_distances_of_other_pairs_Å": {"W–Fe": 3.66}, "lowest_mixture_of_other_formulas": [{"formula": "WIr", "space_group": "Pmma", "share_of_atoms": 0.667, "formation_energy_eV_per_atom": -0.301, "structure_is_from": "the Materials Project"}, {"formula": "WIr2", "space_group": "Pnma", "share_of_atoms": 0.2, "formation_energy_eV_per_atom": -0.367, "structure_is_from": "Alexandria"}, {"formula": "Fe3Ir", "space_group": "P4/mmm", "share_of_atoms": 0.133, "formation_energy_eV_per_atom": -0.164, "structure_is_by_analogy": true}], "energy_above_that_mixture_meV_per_atom": 31}, "structure": {"cell": {"a": 2.768, "c": 19.016}, "sites": [["W", "2g", 0, 0, 0.1924], ["W", "2g", 0, 0, 0.3974], ["Fe", "1a", 0, 0, 0], ["Ir", "1d", 0.5, 0.5, 0.5], ["Ir", "2h", 0.5, 0.5, 0.092], ["Ir", "2h", 0.5, 0.5, 0.2948]], "relaxed_in": "r²SCAN", "before_relaxation": {"source": "a calculated one from the Alexandria database", "space_group": "P4/mmm", "cell": {"a": 2.783, "c": 19.274}, "sites": [["W", "2g", 0, 0, 0.1932], ["W", "2g", 0, 0, 0.3977], ["Fe", "1a", 0, 0, 0], ["Ir", "1d", 0.5, 0.5, 0.5], ["Ir", "2h", 0.5, 0.5, 0.095], ["Ir", "2h", 0.5, 0.5, 0.2962]]}}, "run_times": {"relaxation_and_ground_state": ["The learned potential PET-OMat, first guess at the structure, which DFT may not use (10 atoms): 7 s on 4 vCPUs (AMD EPYC).", "r²SCAN single point, 8 runs: from 12 s (10 atoms, 64 k-points, spin-polarised) to 53 s (10 atoms, 324 k-points, spin-polarised, light settings) on 4 vCPUs (Intel Xeon), summing to 3.6 min.", "r²SCAN single point, 9 runs (spin-polarised): from 8 s (20 atoms, 128 k-points, light settings) to 59 s (40 atoms, 100 k-points, light settings) on 16 vCPUs (AMD EPYC), summing to 3.5 min.", "r²SCAN relaxation, 4 runs (spin-polarised): from 8 s (10 atoms, 256 k-points, 5 steps) to 1.9 min (40 atoms, 121 k-points, 5 steps) on 16 vCPUs (AMD EPYC), summing to 2.9 min.", "r²SCAN relaxation (20 atoms, 128 k-points, spin-polarised, 6 steps): 6.1 min on 16 vCPUs (AMD EPYC).", "r²SCAN single point, 2 runs (20 atoms, 324 k-points, spin-polarised): 2.5 min each on 16 vCPUs (AMD EPYC).", "r²SCAN single point with band energies (20 atoms, 324 k-points, bands at 111 k-points, spin-polarised): 2.0 min on 16 vCPUs (Intel Xeon).", "r²SCAN single point with density of states (20 atoms, 98 k-points, 784-point k-mesh for the density of states, spin-polarised): 29 s on 16 vCPUs (AMD EPYC).", "r²SCAN+SOC single point with density of states (20 atoms, 98 k-points, 784-point k-mesh for the density of states): 1.8 min on 16 vCPUs (AMD EPYC).", "Together these used 6.1 vCPU-hours."]}}